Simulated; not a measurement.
{"formula": "Sr2H3B5O11", "space_group": "C2", "property": "electric field gradients and quadrupole couplings", "method": {"name": "r²SCAN", "program": "dft", "known_error": "In our tests on 74 crystals, 83 quadrupole couplings of various elements lay typically 10% from the measured ones, and within 25% four times in five, though small ones can be far off."}, "notes": ["The gradients are for atoms at rest. Vzz is the tensor's principal value of largest size. A coupling is the size of eQVzz/h, for the isotope's tabulated quadrupole moment Q (Stone, IAEA, INDC(NDS)-0833, 2021). A site's number counts its element's sites in the structure's order.", "Our tests had no ²H. Where water or a CH₃, NH₃ or NH₄ group turns, a measured coupling is an average, and can be far smaller.", "The remaining notes are on the crystal's structure and ground state.", "The gap in r²SCAN is typically 20 to 30% too narrow, by our tests."], "caution": "Some of these results are doubtful; see the notes after them.", "structure": {"cell": {"a": 10.231, "b": 8.017, "c": 6.384, "beta": 127.71}, "sites": [["Sr", "4c", 0.2033, 0, 0.9139], ["H", "2a", 0, 0.7256, 0], ["H", "4c", -0.0151, 0.6922, 0.7147], ["B", "2b", 0, 0.3839, 0.5], ["B", "4c", 0.0736, 0.2167, 0.2546], ["B", "4c", 0.2327, 0.4688, 0.4922], ["O", "2a", 0, 0.1391, 0], ["O", "4c", 0.0527, 0.2915, 0.7358], ["O", "4c", 0.0679, 0.7246, 0.8969], ["O", "4c", 0.1435, 0.4935, 0.5838], ["O", "4c", 0.1455, 0.0754, 0.4518], ["O", "4c", 0.2012, 0.3399, 0.3257]], "relaxed_in": "r²SCAN", "starting_structure": "a measured one from the Crystallography Open Database"}, "values": {"sites": {"Sr": {"Vzz_1e21_V_per_m2": -3.97, "asymmetry": 0.42, "isotope": "87Sr", "quadrupole_coupling_size_MHz": 29.3, "highest_NQR_line_MHz": 4.81}, "H1": {"Vzz_1e21_V_per_m2": -0.25, "asymmetry": 0.55, "isotope": "2H", "quadrupole_coupling_size_MHz": 0.017, "highest_NQR_line_MHz": 0.015}, "H2": {"Vzz_1e21_V_per_m2": 4.25, "asymmetry": 0.05, "isotope": "2H", "quadrupole_coupling_size_MHz": 0.294, "highest_NQR_line_MHz": 0.224}, "B1": {"Vzz_1e21_V_per_m2": -0.61, "asymmetry": 0.3, "Vzz_axis": "at 32° to its shortest bond (to O)", "isotope": "11B", "quadrupole_coupling_size_MHz": 0.601, "highest_NQR_line_MHz": 0.305}, "B2": {"Vzz_1e21_V_per_m2": 0.41, "asymmetry": 0.97, "isotope": "11B", "quadrupole_coupling_size_MHz": 0.4, "highest_NQR_line_MHz": 0.229}, "B3": {"Vzz_1e21_V_per_m2": 2.53, "asymmetry": 0.11, "Vzz_axis": "at 88° to its shortest bond (to O)", "isotope": "11B", "quadrupole_coupling_size_MHz": 2.48, "highest_NQR_line_MHz": 1.24}, "O1": {"Vzz_1e21_V_per_m2": 9.66, "asymmetry": 0.37, "isotope": "17O", "quadrupole_coupling_size_MHz": 5.98, "highest_NQR_line_MHz": 1.75}, "O2": {"Vzz_1e21_V_per_m2": 8.58, "asymmetry": 0.75, "isotope": "17O", "quadrupole_coupling_size_MHz": 5.31, "highest_NQR_line_MHz": 1.46}, "O3": {"Vzz_1e21_V_per_m2": 12.2, "asymmetry": 0.53, "isotope": "17O", "quadrupole_coupling_size_MHz": 7.53, "highest_NQR_line_MHz": 2.15}, "O4": {"Vzz_1e21_V_per_m2": 8.11, "asymmetry": 0.13, "isotope": "17O", "quadrupole_coupling_size_MHz": 5.02, "highest_NQR_line_MHz": 1.5}, "O5": {"Vzz_1e21_V_per_m2": 7.98, "asymmetry": 0.05, "isotope": "17O", "quadrupole_coupling_size_MHz": 4.94, "highest_NQR_line_MHz": 1.48}, "O6": {"Vzz_1e21_V_per_m2": 7.67, "asymmetry": 0.22, "isotope": "17O", "quadrupole_coupling_size_MHz": 4.75, "highest_NQR_line_MHz": 1.41}}}, "ground_state": {"method": "r²SCAN", "program": "dft", "energy_above_hull_meV_per_atom": 0, "magnetic_order": "none"}, "notes_on_the_results": {"notes": ["By Löwdin's projections, B1's p orbital along the axis of Vzz holds 0.61 electrons, and the two across it 0.57 each on average; B2's p orbital along the axis of Vzz holds 0.58 electrons, and the two across it 0.59 each on average; B3's p orbital along the axis of Vzz holds 0.53 electrons, and the two across it 0.62 each on average. These counts move charge from anions to cations, so they compare only between sites with like neighbours, and to about 0.03 electron. In our tests an imbalance of under 0.2 electron followed the gradient poorly.", "Where the asymmetry is near 1, Vzz's sign and axis say little."]}, "run_times": {"this_property": ["r²SCAN single point with electric field gradients (21 atoms, 192 k-points): 8 s on 16 vCPUs (AMD EPYC).", "r²SCAN single point (21 atoms, 192 k-points): 11 s on 16 vCPUs (AMD EPYC).", "Together these used 5.1 vCPU-minutes."]}}